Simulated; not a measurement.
{"formula": "Ba6Sc2Al4O15", "space_group": "P2/c", "property": "point defect", "of": {"defect": "O vacancy", "site": ["O", "4g", 0.3174, 0.1839, 0.6902]}, "method": {"name": "r²SCAN supercell at one k-point, searched from several starting structures in PBEsol, corrected for its size, and set against HSE06's band edges", "program": "VASP 6.6.1, with our DFT code for the band edges and the permittivity, and pydefect 0.10.1 for the correction", "known_error": "Seven anion vacancies' levels were 0.6 eV from measured ones on average; formation energies were 0.5 eV off for Schottky and Frenkel pairs, nearly all in halides, and a like calculation of neutral oxygen vacancies was 0.8 eV off."}, "notes": ["The remaining notes are on the crystal's structure and ground state.", "The gap in r²SCAN is typically 20 to 30% too narrow, by our tests."], "caution": "Some of these results are doubtful; see the notes after them.", "structure": {"cell": {"a": 7.756, "b": 5.769, "c": 18.067, "beta": 92.02}, "sites": [["Ba", "2e", 0, 0.2347, 0.25], ["Ba", "2f", 0.5, 0.1926, 0.25], ["Ba", "4g", 0.0276, 0.2475, 0.5884], ["Ba", "4g", 0.4987, 0.2533, 0.5806], ["Sc", "4g", 0.2515, 0.2496, 0.4114], ["Al", "4g", 0.2226, 0.2581, 0.7715], ["Al", "4g", 0.2492, 0.2485, 0.0535], ["O", "2e", 0, 0.7205, 0.25], ["O", "4g", 0.0563, 0.2597, 0.1037], ["O", "4g", 0.2366, 0.0038, 0.4965], ["O", "4g", 0.238, 0.4933, 0.9923], ["O", "4g", 0.2444, 0.023, 0.8347], ["O", "4g", 0.2658, 0.4843, 0.3213], ["O", "4g", 0.3174, 0.1839, 0.6902], ["O", "4g", 0.4674, 0.251, 0.0889]], "relaxed_in": "r²SCAN", "starting_structure": "a guess, made by putting other elements into another crystal's structure, and relaxing or resizing it with learned potentials"}, "values": {"host_band_gap_eV": 5.37, "stable_charges": [2, 0, -1, -2], "further_charges_may_be_stable": true, "transition_levels": [{"charges": "+2/0", "above_valence_band_eV": 3.52, "below_conduction_band_eV": 1.85}, {"charges": "0/-1", "above_valence_band_eV": 4.92, "below_conduction_band_eV": 0.45}, {"charges": "-1/-2", "above_valence_band_eV": 5.16, "below_conduction_band_eV": 0.21}], "formation_energy_with_fermi_level_at_valence_band_top_eV": {"+2": -6.76, "+1": -3.14, "0": 0.29, "-1": 5.21, "-2": 10.36}, "formation_energy_with_fermi_level_in_mid_gap_eV": -1.39, "growth_for_these_energies": {"favours_the_defect": "most", "chemical_potentials_from_elements_at_0_K_eV": {"O": -5.63}, "in_equilibrium_with": ["solid Ba₇Sc₆Al₂O₁₉ from the Materials Project", "solid Ba₄Al₅ from the Materials Project", "solid Ba₃AlO₄ from the Materials Project"]}, "opposite_growth": {"chemical_potentials_from_elements_at_0_K_eV": {"O": -1.1}, "in_equilibrium_with": ["O₂ gas at 1000 K and 1 bar"], "adds_to_formation_energy_eV": 4.53}, "unpaired_electrons": {"+2": 0, "0": 0, "-1": 1, "-2": 0}, "capture_of_a_carrier": {"charge_before": 0, "captures": "hole", "zero_phonon_line_eV": 3.43, "relaxation_energy_eV": 0.98, "mean_phonon_energy_meV": 63, "huang_rhys_factor": 15.6, "classical_barrier_to_nonradiative_capture_eV": 1.52, "emission_peak_if_radiative_eV": 2.44, "emission_width_at_300_K_eV": 0.64}}, "ground_state": {"method": "r²SCAN", "program": "our DFT code", "energy_above_hull_meV_per_atom": 0, "magnetic_order": "none"}, "notes_on_the_results": {"notes": ["Charges from +2 to −2 were calculated, in a supercell of 108 atoms whose images lie 9.7 Å apart. There, at one mean-value k-point, away from Γ, VASP relaxed twelve defect structures with PBEsol, and then, with r²SCAN, the best at each charge that the defect held. A relaxation stops, often at its first step in the second functional, once it is predicted to gain under 4 meV more in the first or 8 meV in the second, and that gain is counted. One that runs out of steps may have up to 50 meV left. The size correction (after Kumagai and Oba) uses a static permittivity of 15 to 23 by axis. Of three sites it is on the one that is lowest at a charge of +2, by 0.02 and 0.53 eV in PBEsol. Its other charges were started only there, and on another site its levels may differ. Of the eight sites that O has, only three were calculated.", "Aligned by the mean electrostatic potential, HSE06's valence-band top lies 0.77 eV below r²SCAN's, and its conduction-band bottom 0.29 eV above r²SCAN's, whose gap is 4.32 eV with the supercell's settings. Unless it is said below, a deep level stays put while those edges move, so its depth changes by that edge's shift.", "The level (+2/0) takes more than one electron at once, but there the charge +1 lies 0.10 eV higher, so near that a negative U isn't shown.", "At a charge of +2, one O atom nearby moves 1.8 Å, to lie between two empty sites, and then has 2 Al at 1.86 Å. At a charge of 0, its nearest Al (at first 1.72 Å away) moves about 0.15 Å inwards. At a charge of −1, with one unpaired electron and 49% of the atoms' spin on four Ba, its nearest Al (at first 1.72 Å away) moves about 0.2 Å inwards. At a charge of −2, its nearest Al (at first 1.72 Å away) moves about 0.2 Å inwards.", "At a charge of 0 the defect can capture a hole from the valence-band top, which frees 3.43 eV. The atoms then move, by 2.8 amu^½ Å in mass-weighted distance, and give 0.98 eV to phonons, so the emission peaks at 2.44 eV. Of that relaxation, 0.30 eV is the correction for the cell's size, mostly for the ions' polarisation beyond it. The motion and its forces are only those within the cell. By the forces that set off that motion, the phonons' mean energy is 63 meV, and so the Huang–Rhys factor is 16. That makes the band 0.59 eV wide at half its height in the cold, and 0.64 eV at 300 K. The two states' parabolas cross 1.5 eV up, which is the classical barrier to capture without light. Any error in HSE06's gap passes into these energies. This capture is at the level (+1/0), 3.43 eV above the valence-band top and 1.95 eV below the conduction-band bottom. That isn't among the levels above, since the state at a charge of +1 misses being stable by 0.10 eV where it comes nearest. In that state, with one unpaired electron and 42% of the atoms' spin on one Al and one O, its nearest Al (at first 1.72 Å away) moves about 0.05 Å inwards. Stiff modes rule the phonons' mean energy, so the Huang–Rhys factor is a lower bound. The hole is taken from its band's edge, though by this method it first traps itself in this crystal, by 0.86 eV, which would lower the zero-phonon line by as much. In our tests in GaN, this method's emission peaks were 0.15 to 0.9 eV too low.", "That near the conduction-band bottom, and at so high a charge, (−1/−2) may not lie in the gap at all, given the error of the correction for the cell's size.", "O₂ is taken as no richer than at 1000 K and 1 bar, and all else is at 0 K. With the Fermi level less than 3.38 eV above the valence-band top, or less than 0.19 eV below the conduction-band bottom, its energy is below zero, so it would form until it had pushed the Fermi level back.", "The level (−1/−2) lies inside r²SCAN's own conduction band, and would leave the gap if it moved with that edge to HSE06's. By this method, the last electron at a charge of −1 and −2 is bound hardly more deeply, if at all, than one that traps itself in the perfect crystal, which gains perhaps 0.38 eV with its self-interaction avoided. So it may belong or pass to the host, and those charges may not be stable. The charge −1 is stable by only 0.12 eV, which is within this method's error, so it may not be stable at all. Only the nearest neighbours are listed, so longer bonds may be left out. HSE06 often makes so wide a gap too narrow, by a few tenths of an eV or, in the widest, by over 2 eV, so levels may lie further from one edge or both than is given, and one just inside the true gap may be missed. The edges' error also passes into the formation energies of charged states, and of those with a shallow or localised carrier."]}, "run_times": {"this_property": ["Our DFT code, r²SCAN single point (54 atoms, 12 k-points): 7 s on 16 vCPUs (AMD EPYC).", "Our DFT code, HSE06 single point with band energies (54 atoms, 8 k-points, bands at 1 k-point): 4.2 min on 32 vCPUs (Intel Xeon).", "Our DFT code, r²SCAN single point with band energies (54 atoms, 30 k-points, bands at 4 k-points): 17 s on 16 vCPUs (Intel Xeon).", "Our DFT code, r²SCAN DFPT Γ-point phonons, permittivity and Born charges with their ground state (54 atoms, 12 k-points, further k-points of its own for the field's response): 2.6 min on 16 vCPUs (AMD EPYC).", "pydefect, finite-size charge corrections, 16 runs: 2 to 4 s each on 4 vCPUs, summing to 43 s.", "Its runs, timed or not, include those on the perfect crystal, and any on an element, but not those behind its hull of competing phases."]}}